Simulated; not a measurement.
{"formula": "SrCa2SbO6", "space_group": "P1", "property": "altermagnetism and spin splitting", "method": {"name": "r²SCAN", "program": "dft", "known_error": "Its classing of a given order agreed with a second analysis for all 137 antiferromagnets in our tests, so it is as sure as the calculated order and structure."}, "notes": ["These values belong to the calculated collinear order, which may well not be the real one, and another order would have others.", "The values leave out spin–orbit coupling.", "The remaining notes are on the crystal's structure and ground state.", "Where the moments lie on non-metals, the gap in r²SCAN can be far narrower than a hybrid functional's.", "r²SCAN can choose the wrong magnetic order, or give one to a crystal that really has none."], "caution": "The crystal's structure or ground state is in some doubt; see the notes after the results.", "values": {"is_altermagnet": false, "largest_spin_moment_within_a_sphere_μB": 0.46}, "structure": {"cell": {"a": 5.691, "b": 5.758, "c": 6.072, "alpha": 92.05, "beta": 117.05, "gamma": 118.68}, "sites": [["Sr", "1a", 0, 0, 0], ["Ca", "1a", 0.5375, 0.2644, 0.8211], ["Ca", "1a", 0.5703, 0.793, 0.3636], ["Sb", "1a", 0.9688, 0.4803, 0.4763], ["O", "1a", 0.0543, 0.4237, 0.188], ["O", "1a", 0.0672, 0.232, 0.6569], ["O", "1a", 0.4105, 0.817, 0.6685], ["O", "1a", 0.5394, 0.1386, 0.2163], ["O", "1a", 0.8099, 0.5893, 0.6576], ["O", "1a", 0.8271, 0.6651, 0.2081]], "relaxed_in": "r²SCAN", "starting_structure": "a calculated one from the Alexandria database"}, "ground_state": {"method": "r²SCAN", "program": "dft", "energy_above_hull_meV_per_atom": 125, "magnetic_order": "antiferromagnetic", "kind_of_order_is_decided_in_this_method": false}, "notes_on_the_results": {"notes": ["In the calculated order, spins are parallel out to 3.86 Å, and opposed in all of the O1–O6 pairs at 3.94 Å and in none at 5.33 Å. An element's sites are numbered as they come in the structure. The real crystal's pattern can be another.", "It isn't an altermagnet, since a translation takes one spin's atoms to the other's, which makes the two spins' bands the same at every k-point. None of the orders that were searched is one.", "The remaining notes are on the crystal's structure and ground state.", "The crystal's relaxation began in space group R3 with 10 atoms in the primitive cell, and didn't keep that symmetry.", "Against the structure on which the magnetic orders were first compared, the lowest one's relaxation strains the crystal by up to 2.4% and shifts atoms by up to 0.19 Å."]}}